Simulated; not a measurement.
{"formula": "ZrNI", "space_group": "R-3m", "property": "one free layer's structure and bands, and the energy to peel it off the crystal", "method": {"name": "r²SCAN+rVV10, with HSE06 for the gap that is marked so", "program": "dft", "known_error": "In our tests its exfoliation energies lay within the wide scatter of measurements for three crystals and 35% under the one measurement for a fourth, the gaps of 11 monolayers were on average a fifth narrower than tunnelling spectra give on a substrate (which itself narrows them), and the ionisation energies of three dichalcogenides were within 0.15 eV of the usual values on a substrate, so that with the narrow gaps their affinities came out 0.4 to 0.6 eV too large, while wide-gap BN's ionisation energy was 1.5 eV too small. Those tests were all without HSE06."}, "notes": ["The layer's other figures leave out spin–orbit coupling.", "The shortest contact between the crystal's layers is I–I.", "The layer was relaxed with about 14 Å of vacuum between its images, keeping its symmetry, and wasn't tested for distortions or unstable vibrations. Its cell is converged to about 0.3% by its stress, with any steps made between relaxations in fixed cells.", "The space group and the ground state are the bulk crystal's, as are the sizes of the errors in the later notes, though their warnings about the method hold for the layer too.", "The remaining notes are on the crystal's structure and ground state.", "A real form can lie above another if it is made at high pressure or temperature. DFT can also misrank two forms, as r²SCAN puts rutile above anatase, and hcp Co above bcc.", "With spin–orbit coupling a gap in r²SCAN+rVV10 is usually too narrow, so it needn't be nearer the real one than the gap without."], "caution": "Some of these results are doubtful; see the notes after them.", "values": {"exfoliation_energy_meV_per_Å2": 18.2, "exfoliation_energy_meV_per_atom": 37, "layer_band_gap_eV": 1.02, "layer_gap_is_direct": false, "layer_least_direct_gap_eV": 2.17, "layer_valence_top_at": "Γ", "layer_conduction_bottom_at": "K", "layer_band_gap_hse06_eV": 1.53, "layer_band_gap_with_spin_orbit_eV": 0.64, "layer_ionisation_energy_eV": 5.44, "layer_electron_affinity_eV": 4.43, "layer_magnetic_order": "none", "layer_thickness_between_outermost_nuclei_Å": 6.95, "layer_strain_when_freed_percent": 0.0, "layer_spacing_in_the_crystal_Å": 10.52, "shortest_contact_between_layers_Å": 4.17}, "structure": {"free_layer": {"layer_group_in_its_standard_setting": "p-3m1", "cell": {"a": 3.724, "b": 3.724, "gamma": 120.0}, "columns": ["element", "x", "y", "height_Å"], "atoms": [["Zr", 0.3333, 0.6667, -1.273], ["Zr", 0.6667, 0.3333, 1.273], ["N", 0.6667, 0.3333, -0.868], ["N", 0.3333, 0.6667, 0.868], ["I", 0.0, 0.0, -3.475], ["I", 0.0, 0.0, 3.475]], "relaxed_in": "r²SCAN+rVV10"}, "bulk_crystal": {"cell": {"a": 3.724, "c": 31.555}, "sites": [["Zr", "6c", 0, 0, 0.207], ["N", "6c", 0, 0, 0.1392], ["I", "6c", 0, 0, 0.3899]], "relaxed_in": "r²SCAN+rVV10", "starting_structure": "a calculated one from the Materials Project"}}, "ground_state": {"method": "r²SCAN+rVV10", "program": "dft", "energy_above_hull_meV_per_atom": 13, "magnetic_order": "none"}, "notes_on_the_results": {"notes": ["Where the edges lie is less sure than the gap, since other valleys may come close.", "In HSE06, by the DFT code, at the same positions and without spin–orbit coupling, the layer's gap is 1.53 eV, indirect by 1.25 eV. The crystal's gap in HSE06 is 1.48 eV.", "In the DFT code's r²SCAN+rVV10, the layer's gap is 0.64 eV with spin–orbit coupling and 1.02 eV without.", "The remaining notes are on the crystal's structure and ground state.", "The crystal lies 13 meV per atom above another structure of this formula, one from the Materials Project in space group Pmmn.", "At its size, the gap in r²SCAN+rVV10 is typically 20 to 40% too narrow, by our tests, and can be under half the real one."]}, "run_times": {"this_property": ["r²SCAN+rVV10 single point, 4 runs (6 atoms): from 6 s (81 k-points, cell with vacuum) to 15 s (324 k-points) on 4 vCPUs (AMD EPYC), summing to 44 s.", "r²SCAN+rVV10 single point (6 atoms, 324 k-points): 9 s on 16 vCPUs (AMD EPYC).", "r²SCAN+rVV10 relaxation in a fixed cell (6 atoms, 81 k-points, cell with vacuum, 3 steps): 11 s on 4 vCPUs (AMD EPYC).", "r²SCAN+rVV10 single point, 2 runs (6 atoms, cell with vacuum): 6 s (36 k-points) and 7 s (27 k-points) on 4 vCPUs (AMD EPYC).", "r²SCAN+rVV10 single point with band energies, 6 runs (6 atoms, 36 k-points, cell with vacuum): from 10 s to 15 s (both of those: bands at 34 k-points) on 4 vCPUs (AMD EPYC), summing to 72 s.", "HSE06 single point with band energies (6 atoms, 98 k-points, bands at 2 k-points, cell with vacuum): 30 s on 16 vCPUs (AMD EPYC).", "HSE06 single point with band energies (6 atoms, 128 k-points, bands at 1 k-point): 17 s on 16 vCPUs (AMD EPYC).", "r²SCAN+rVV10+SOC single point with band energies, 2 runs (6 atoms, 27 k-points, cell with vacuum): 6 s (bands at 12 k-points) and 7 s (with a search for the band edges over many further k-points) on 16 vCPUs (AMD EPYC).", "Together these used 28 vCPU-minutes."]}}